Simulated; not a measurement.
{"formula": "CaFeB4", "space_group": "Cmmm", "property": "altermagnetism and spin splitting", "method": {"name": "r²SCAN", "program": "dft", "known_error": "Its classing of a given order agreed with a second analysis for all 137 antiferromagnets in our tests, so it is as sure as the calculated order and structure."}, "notes": ["The remaining notes are on the crystal's structure and ground state.", "r²SCAN puts the magnetic metals Cr, Fe and Co too low in energy beside many of their compounds, so one that has been made can seem unstable, most of all where that element is among its competing phases.", "r²SCAN can give a metal moments that are too large, or that the real one lacks, and can choose the wrong order."], "structure": {"cell": {"a": 7.267, "b": 9.352, "c": 3.326}, "sites": [["Ca", "4i", 0, 0.1982, 0], ["Fe", "4g", 0.3349, 0, 0], ["B", "4h", 0.1346, 0, 0.5], ["B", "4j", 0, 0.4094, 0.5], ["B", "8q", 0.2213, 0.3449, 0.5]], "relaxed_in": "r²SCAN", "starting_structure": "a calculated one, made by putting other elements into a structure from the Materials Project or the Crystallography Open Database and relaxing it with the learned potential PET-OMat"}, "values": {"is_altermagnet": false, "largest_spin_moment_within_a_sphere_μB": 1.27}, "ground_state": {"method": "r²SCAN", "program": "dft", "energy_above_hull_meV_per_atom": 51, "magnetic_order": "antiferromagnetic"}, "notes_on_the_results": {"notes": ["In the calculated order, spins are parallel out to 2.40 Å, and opposed in all of the Fe–Fe pairs at 3.33 Å and in all at 4.10 Å. The real crystal's pattern can be another.", "It isn't an altermagnet, since a translation takes one spin's atoms to the other's, which makes the two spins' bands the same at every k-point. None of the orders that were searched is one."]}}